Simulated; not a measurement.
{"formula": "K2AlF5·H2O", "space_group": "Cmcm", "property": "effective masses", "method": {"name": "r²SCAN without spin–orbit coupling or phonons, as the bare bands' conductivity masses, averaged over each edge's carriers at 300 K", "program": "The DFT code and BoltzTraP2 26.3.1", "known_error": "We have no test on bands as narrow as its holes', whose masses depend strongly on the functional, and whose real carriers often hop as small polarons, while in our tests the electrons' masses of 12 semiconductors were 8% off HSE06's."}, "notes": ["A carrier's mass is the harmonic mean over directions.", "The distance to the next band is the least at one k-point, among the states within 0.1 eV of the edge.", "A density-of-states mass gives the effective density of states at 300 K, and can lie under the conductivity mass where a band isn't parabolic.", "The remaining notes are on the crystal's structure and ground state.", "The gap in r²SCAN is typically 20 to 30% too narrow, by our tests."], "values": {"electron_mass_mₑ": 0.56, "electron_masses_by_direction_mₑ": {"along c": 0.54, "along b": 0.56, "along a": 0.57}, "electron_density_of_states_mass_mₑ": 0.55, "effective_density_of_conduction_states_at_300_K_per_cm3": 1e+19, "conduction_bottom_at": "Γ", "distance_to_the_next_conduction_band_eV": 2.43, "hole_mass_mₑ": 21, "hole_masses_by_direction_mₑ": {"along a": 15, "along b": 21, "along c": 34}, "hole_density_of_states_mass_mₑ": 12, "effective_density_of_valence_states_at_300_K_per_cm3": 1e+21, "valence_top_at": "Γ", "distance_to_the_next_valence_band_eV": 0.0}, "structure": {"cell": {"a": 9.045, "b": 7.992, "c": 7.489}, "sites": [["K", "8g", 0.2161, 0.2809, 0.25], ["Al", "4a", 0, 0, 0], ["O", "4c", 0, 0.5315, 0.25], ["H", "8f", 0, 0.3938, 0.6474], ["F", "4c", 0, 0.0016, 0.25], ["F", "8e", 0.1967, 0, 0], ["F", "8f", 0, 0.2238, 0.5]], "relaxed_in": "r²SCAN", "starting_structure": "a measured one from the Crystallography Open Database"}, "ground_state": {"method": "r²SCAN", "program": "dft", "energy_above_hull_meV_per_atom": 0, "magnetic_order": "none"}, "run_times": {"this_property": ["r²SCAN single point with band energies, 5 runs (22 atoms, 36 k-points): from 12 s (bands at 42 k-points) to 15 s (bands at 320 k-points) on 16 vCPUs (AMD EPYC), summing to 68 s.", "BoltzTraP2, band interpolation and Boltzmann transport (22 atoms, 3 bands, 174 irreducible k-points): 3 s on 4 vCPUs (Intel Xeon).", "Together these used 18 vCPU-minutes."]}}